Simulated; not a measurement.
{"material": "amorphous B₆₂Ge₂₀Ti₁₈ oxide", "family": "silicate glasses and oxynitrides", "design": {"base": "B", "second": "Ge", "second_percent": 20, "third": "Ti", "third_percent": 18, "fourth": null, "fourth_percent": 0, "nitrogen": 0}, "nominal_atomic_percent": {"B": 23.05, "Ge": 7.43, "O": 62.83, "Ti": 6.69}, "method": "The learned potential PET-MAD-S 1.6 cooled 6 melts of about 100 atoms (starting temperature 2700 to 3400 K) at 73 to 94 K/ps, with its pressure corrected to DFT's, to 45% of their starting temperature, and then to 300 K in a few ps. r²SCAN+rVV10 then relaxed each glass's atoms and volume at 0 K. Springs kept the hot anions from pairing. So fast a quench leaves more disorder than a real glass has, and the composition may really crystallise or unmix. VASP then calculated the cells in r²SCAN+rVV10 at one k-point, without spin. A cell counts as relaxed if no force is over 0.15 eV/Å. A learned potential proposes how the ions follow a strain or a field, and directions in which it slides are pinned. That can leave one cell's modulus a fifth too high. The moduli are Voigt's averages, an upper bound. Neighbours are counted within 1.32 times the cation's usual distance to its three nearest anions, and their means are over the cations. The mean bond length averages each kind of bond's median. The formation energy is from the elements' crystals and molecules, whose runs had their own cutoff and k-meshes, with no correction. The electrons' responses are plain r²SCAN's. The spectrum is of independent electrons on a finer mesh, with the empty bands raised by HSE06's shift. Tauc's line is fitted where α is 30,000 to 200,000 per cm, and no gap is given where it ends well below the cells' lowest transitions. The index is at 633 nm, from ε∞ in a finite field, with that spectrum's dispersion.", "check_against_measurements": {"summary": "Against measurements on dense films and bulk glasses of oxides and oxynitrides, this method's mean error, and its root-mean-square error in a change, were: density 1% low and 5% (45 cases); Young's modulus 18% low and 21% (29 cases); index 1% high and 3% (34 cases); dielectric constant κ 3% low and 37% (76 cases); Tauc gap 13% low and 23% (31 cases, and 1 with no value). Over amorphous materials of all sorts, they were 1% high and 2% for 50 bond lengths, and 1% high and 13% for 53 coordination numbers. No formation energy or thermal conductivity was compared.", "properties": {"density": {"bar": "met", "least_change_taken_as_resolved": "12%"}, "Young's modulus": {"bar": "missed, with an error in a change of 21% (23% among films), against a bar of 11% and 64% for predicting no change", "least_change_taken_as_resolved": "26%"}, "refractive index": {"bar": "missed, with an error in a change of 4.1% among films, against a bar of 3.5% and 19% for predicting no change", "least_change_taken_as_resolved": "7%"}, "dielectric constant κ": {"bar": "missed, with an error in a change of 37% (45% among films), against a bar of 15% and 90% for predicting no change", "least_change_taken_as_resolved": "57%"}, "Tauc gap": {"bar": "missed, with an error in a change of 23%, against a bar of 9% and 39% for predicting no change", "least_change_taken_as_resolved": "26%"}, "mean bond length": {"bar": "missed, with an error in a change of 2.7% among films, against a bar of 2% and 22% for predicting no change", "least_change_taken_as_resolved": "4%"}, "mean coordination number": {"bar": "missed, with an error in a change of 13% (15% among films), against a bar of 10% and 69% for predicting no change", "least_change_taken_as_resolved": "17%"}}}, "density_g_per_cm3": {"mean": 2.631, "standard_error": 0.054, "cells": 6}, "youngs_modulus_gpa": {"mean": 36.522, "standard_error": 3.073, "cells": 6}, "refractive_index": {"mean": 1.656, "standard_error": 0.01, "cells": 4}, "static_dielectric_constant": {"mean": 5.613, "standard_error": 0.269, "cells": 4}, "tauc_gap_ev": {"mean": 4.914, "standard_error": 0.061, "cells": 4}, "mean_coordination": {"mean": 3.536, "standard_error": 0.015, "cells": 6}, "mean_bond_length_angstrom": {"mean": 1.565, "standard_error": 0.003, "cells": 6}, "formation_energy_ev_per_atom": {"mean": -2.475, "standard_error": 0.012, "cells": 6}, "reuss_lower_bound_on_youngs_modulus_gpa": 25.67, "neighbours": {"B": {"O": {"number": 3.036, "median_distance_angstrom": 1.37}}, "Ge": {"O": {"number": 4.023, "median_distance_angstrom": 1.75}}, "O": {"B": {"number": 1.117, "median_distance_angstrom": 1.37}, "Ge": {"number": 0.472, "median_distance_angstrom": 1.75}, "Ti": {"number": 0.504, "median_distance_angstrom": 1.825}}, "Ti": {"O": {"number": 4.725, "median_distance_angstrom": 1.825}}}, "spectrum": {"note": "Near and below the gap it includes the defect states that so fast a quench leaves.", "photon_energy_ev": [3.9, 4.4, 4.9, 5.4, 5.9, 6.4, 6.9, 7.4, 7.9], "epsilon_2": [0.0, 0.0, 0.022, 0.255, 1.025, 1.535, 1.574, 1.652, 1.836]}, "notes_on_the_results": {"remarks": ["HSE06's highest filled and lowest empty levels at Γ, which may be a defect's, lie 5.27, 4.91, 5.05, 4.89 eV apart in the cells. It puts the six levels on each side of the gap 1.34 eV further apart, on average, than r²SCAN does.", "Tauc's line is fitted to the cells' mean r²SCAN spectrum of independent electrons, raised by that much, where α is 30,000 to 200,000 cm⁻¹. α first reaches 10,000 cm⁻¹ at 5.20 eV and 100,000 cm⁻¹ at 5.70 eV.", "The cells' own indices are 1.632, 1.681, 1.653, 1.657, and those cells' mean density is 2.640 g/cm³."]}, "run_times": ["melt and quench on the learned potential PET-MAD-S 1.6 (with VASP's single points, to correct its pressure), 6 runs (97 to 102 atoms): 6,825 to 7,503 s each on 4 vCPUs (AMD EPYC).", "r²SCAN+rVV10 relaxation in VASP, 6 runs (97 to 102 atoms): 687 to 2,793 s each on 16 vCPUs (AMD EPYC, Intel Xeon).", "r²SCAN response to a field in VASP, 4 runs (97 to 102 atoms): 1,069 to 2,284 s each on 16 vCPUs (AMD EPYC, Intel Xeon).", "r²SCAN response to a field in VASP (again, by damped steps, as the Born charges had missed their sum rule), 2 runs (97 to 102 atoms): 1,536 to 2,725 s each on 16 vCPUs (AMD EPYC, Intel Xeon).", "r²SCAN+rVV10 force constants in VASP, 4 runs (97 to 102 atoms): 619 to 2,112 s each on 16 vCPUs (AMD EPYC).", "r²SCAN+rVV10 elastic constants in VASP, 6 runs (97 to 102 atoms): 1,884 to 2,644 s each on 16 vCPUs (AMD EPYC, Intel Xeon).", "HSE06 levels in VASP, 4 runs (97 to 102 atoms): 136 to 232 s each on 16 vCPUs (AMD EPYC).", "r²SCAN optical spectrum in VASP, 4 runs (97 to 102 atoms): 328 to 817 s each on 16 vCPUs (AMD EPYC)."]}